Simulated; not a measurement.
{"formula": "MnIn4SnS8", "space_group": "R3m", "property": "lattice thermal conductivity", "of": {"temperature_K": 300}, "method": {"name": "the phonons' Boltzmann equation with three-phonon, four-phonon and isotope scattering but none by electrons or spins, and wave-like tunnelling between branches, on forces from r²SCAN", "program": "The DFT code, phono3py 4.13 and FourPhonon 1.3, with our own scripts for the force constants", "known_error": "In our test on six metals, against the lattice's part in published calculations that have the electrons' scattering, three came within 15% and three were about 2 to 4 times too high, and four carbides and nitrides that we checked for their high values were 4 to 9 times too high."}, "notes": ["The crystal is taken as perfectly ordered, and any mixing of its elements on one kind of site, as in a solid solution, would usually lower the conductivity, and greatly if their masses differ widely.", "The conductivity is a mean over directions, for the perfect lattice as it is at 0 K, whether or not that survives to this temperature.", "The force constants were fitted to the forces in 100 randomly displaced supercells, without the long-range forces of Born charges, which need a gap.", "The forces are those of the ferromagnetic state that was calculated, at 0 K. Heat that the spins carry is left out, and so is their scattering of phonons. That scattering would lower the lattice's part, above all where the spins are disordered.", "In r²SCAN the crystal has no gap, or one of under 0.1 eV. Heat that electrons carry, which is most of a good metal's, is left out, and so is their scattering of phonons. In our test, InAs, InSb and black phosphorus, whose calculated gaps are under 0.1 eV, came within 13% of their measured conductivities. Cu, TiC and θ-TaN came within 15% of the lattice's part in published calculations that have that scattering, but W was 4 times as high. Al was about 2 to 3.5 times as high as published even without it. TiN, HfN, TaC and NbC, which were checked for their high values, were 4 to 9 times as high as published lattice parts.", "The strongest bonds set the cubic forces' share, which says little of a loosely held atom.", "The carriers' medians are weighted by the heat that each mode carries, and that of the free path needn't be the product of the other two. These medians follow whichever modes still carry the heat, so more scattering can raise them.", "Branches are counted from the lowest at each wavevector.", "The phonons' mesh has 729 wavevectors, and a listed mode's share of the heat is that of all its equivalent wavevectors together. The modes nearest Γ also stand for the longer waves that the mesh misses, so their shares, and those of the lowest frequencies, depend on the mesh.", "Tunnelling between branches is in the conductivity, and is left out of the shares of the heat and of the medians.", "An element's sites are numbered in the order in which the structure lists them.", "The heat capacity and the diffusivity too are the vibrations' alone.", "The supercells' electrons are smeared by 0.2 eV, which weakens any anomaly that comes from the Fermi surface.", "Wavevectors q are in the reciprocal axes of the conventional cell.", "The values leave out spin–orbit coupling.", "The remaining notes are on the crystal's structure and ground state.", "Without a U, r²SCAN can turn an insulating sulfide or selenide with moments into a metal, as r²SCAN did GaV₄S₈ in our tests, though most such metals had no gap in HSE06 either.", "r²SCAN can give a metal moments that are too large, or that the real one lacks, and can choose the wrong order."], "caution": "The crystal's structure or ground state is in some doubt; see the notes after the results.", "values": {"conductivity_W_per_m_K": 2.2, "conductivity_by_axis_W_per_m_K": {"a": 2.3, "b": 2.3, "c": 1.9}, "isotopically_pure_conductivity_W_per_m_K": 2.2, "conductivity_in_100_nm_grains_W_per_m_K": 1.4, "conductivity_by_axis_within_one_100_nm_grain_W_per_m_K": {"a": 1.5, "b": 1.5, "c": 1.1}, "frequency_below_which_heat_is_carried_in_100_nm_grains_cm-1": {"50%": 41, "90%": 116}, "percent_of_heat_by_the_lowest_three_branches_in_100_nm_grains": 70, "lattice_thermal_diffusivity_mm2_per_s": 1.3, "isochoric_heat_capacity_MJ_per_m3_K": 1.67, "heat_carriers": {"median_free_path_nm": 52, "median_speed_km_per_s": 2.2, "median_lifetime_ps": 21, "percent_of_heat_capacity_that_carries_half_the_heat": 0.36}, "frequency_below_which_heat_is_carried_cm-1": {"50%": 33, "90%": 93}, "percent_of_heat_by_frequency_cm-1": {"0 to 20": 21, "20 to 40": 44, "40 to 60": 17, "60 to 80": 5, "80 to 100": 4, "100 to 120": 4, "120 to 140": 2, "over 140": 4}, "percent_of_heat_by_branch": {"1": 19, "2": 34, "3": 29, "4": 0, "5": 1, "6": 3, "7 to 42": 14}, "modes_that_carry_the_most_heat": [{"branch": 3, "at": "q = (1/9, 0, 0)", "equivalent_wavevectors": 6, "frequency_cm-1": 26, "speed_km_per_s": 4.7, "lifetime_ps": 46, "percent_of_heat": 9.3}, {"branch": 3, "at": "q = (1/9, 0, 1/3)", "equivalent_wavevectors": 6, "frequency_cm-1": 35, "speed_km_per_s": 4.2, "lifetime_ps": 33, "percent_of_heat": 4.9}, {"branch": 2, "at": "q = (1/9, 0, 0)", "equivalent_wavevectors": 6, "frequency_cm-1": 14, "speed_km_per_s": 2.5, "lifetime_ps": 78, "percent_of_heat": 4.4}, {"branch": 2, "at": "q = (0, 1/9, 1/3)", "equivalent_wavevectors": 6, "frequency_cm-1": 20, "speed_km_per_s": 2.3, "lifetime_ps": 90, "percent_of_heat": 4.2}, {"branch": 3, "at": "q = (0, 0, 1/3)", "equivalent_wavevectors": 2, "frequency_cm-1": 25, "speed_km_per_s": 4.1, "lifetime_ps": 63, "percent_of_heat": 4.0}, {"branch": 2, "at": "q = (1/9, 0, 1/3)", "equivalent_wavevectors": 6, "frequency_cm-1": 19, "speed_km_per_s": 2.4, "lifetime_ps": 69, "percent_of_heat": 3.3}, {"branch": 1, "at": "q = (0, 1/9, 1/3)", "equivalent_wavevectors": 6, "frequency_cm-1": 19, "speed_km_per_s": 2.2, "lifetime_ps": 67, "percent_of_heat": 2.9}, {"branch": 1, "at": "q = (1/9, 0, 0)", "equivalent_wavevectors": 6, "frequency_cm-1": 11, "speed_km_per_s": 2.1, "lifetime_ps": 72, "percent_of_heat": 2.8}], "heat_capacity_weighted_anharmonic_linewidth_percent_of_frequency": 3.3, "cubic_forces_at_classical_thermal_displacements_percent_of_harmonic": 20, "four_phonon_percent_of_heat_carrying_phonons_scattering": 6, "tunnelling_percent_of_conductivity": 10}, "structure": {"cell": {"a": 7.693, "c": 18.889}, "sites": [["Mn", "3a", 0, 0, 0], ["In", "3a", 0, 0, 0.3669], ["In", "9b", 0.1572, 0.8428, 0.8292], ["Sn", "3a", 0, 0, 0.5362], ["S", "3a", 0, 0, 0.2329], ["S", "3a", 0, 0, 0.7519], ["S", "9b", 0.1537, 0.8463, 0.0807], ["S", "9b", 0.1816, 0.8184, 0.5836]], "relaxed_in": "r²SCAN", "starting_structure": "a calculated one from the Alexandria database"}, "ground_state": {"method": "r²SCAN", "program": "dft", "energy_above_hull_meV_per_atom": 64, "magnetic_order": "ferromagnetic", "kind_of_order_is_decided_in_this_method": false}, "notes_on_the_results": {"notes": ["The conductivity would be 6% higher without four-phonon scattering, and unchanged in the relaxation-time approximation.", "Our own correction for the longest sound waves, which phono3py's mesh samples poorly, gives 15% of the conductivity.", "The grains' walls are taken to scatter every phonon. The conductivity in grains includes 0.22 W/(m K) of tunnelling, which was calculated again with the walls' scattering added to the modes' widths. The values by axis within one grain include tunnelling.", "Tunnelling isn't calculated again for the mean values without four-phonon scattering and with one isotope of each element, but is held at 0.22 W/(m K).", "By the fitted force constants, the lowest optical mode at Γ is 57 cm⁻¹, with 74% of its kinetic energy on In (74% on In2) and 16% on S; and the lowest mode of the waves that double the cell, at q = (0, 0, 3/2), is 37 cm⁻¹, moving the atoms mostly perpendicular to c, with 67% of its kinetic energy on In (59% on In2) and 24% on S. Under 40 cm⁻¹ the fit can be off by tens of cm⁻¹, and can hide a weak instability. A mode can be low because its atoms are heavy, so these shares needn't show which atom is held most loosely.", "A separate calculation of its harmonic spectrum, by frozen waves, found no imaginary mode at its own wavevectors.", "The remaining notes are on the crystal's structure and ground state.", "The crystal's relaxation moved far from the starting structure.", "The magnetic order is undecided, since the orders that were compared may have ended in different structures or states."]}, "run_times": {"this_property": ["Drawing of randomly displaced supercells: 1 s on 4 vCPUs (AMD EPYC).", "r²SCAN single point, 104 runs (spin-polarised): from 35 s (42 atoms, 24 k-points) to 3.3 min (70 atoms, 40 k-points) on 16 vCPUs (AMD EPYC), summing to 1.9 h.", "phono3py and FourPhonon, phonon Boltzmann transport with three-phonon scattering and randomly sampled four-phonon processes, after a fit of force constants to given forces (14 atoms, 729 three-phonon q-points): 5.0 min on 16 vCPUs (AMD EPYC).", "Together these used 33 vCPU-hours."]}}